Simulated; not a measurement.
{"formula": "K2Cr2O7", "space_group": "C2/c", "property": "electric field gradients and quadrupole couplings", "method": {"name": "r²SCAN", "program": "dft", "known_error": "In our tests on 74 crystals, 83 quadrupole couplings of various elements lay typically 10% from the measured ones, and within 25% four times in five, though small ones can be far off."}, "notes": ["The gradients are for atoms at rest. Vzz is the tensor's principal value of largest size. A coupling is the size of eQVzz/h, for the isotope's tabulated quadrupole moment Q (Stone, IAEA, INDC(NDS)-0833, 2021). A site's number counts its element's sites in the structure's order.", "The remaining notes are on the crystal's structure and ground state.", "In a chromate or an alkali metal's vanadate, the gap in r²SCAN can be too wide, as four were by 15 to 23% in our tests."], "caution": "Some of these results are doubtful; see the notes after them.", "values": {"sites": {"K": {"Vzz_1e21_V_per_m2": -0.6, "asymmetry": 0.17, "Vzz_axis": "at 13° to its shortest bond (to O)", "isotope": "39K", "quadrupole_coupling_size_MHz": 0.869, "highest_NQR_line_MHz": 0.437}, "Cr": {"Vzz_1e21_V_per_m2": 3.3, "asymmetry": 0.28, "isotope": "53Cr", "quadrupole_coupling_size_MHz": 12.0, "highest_NQR_line_MHz": 6.07}, "O1": {"Vzz_1e21_V_per_m2": 5.8, "asymmetry": 0.54, "isotope": "17O", "quadrupole_coupling_size_MHz": 3.59, "highest_NQR_line_MHz": 1.02}, "O2": {"Vzz_1e21_V_per_m2": -4.56, "asymmetry": 0.61, "isotope": "17O", "quadrupole_coupling_size_MHz": 2.82, "highest_NQR_line_MHz": 0.797}, "O3": {"Vzz_1e21_V_per_m2": -4.58, "asymmetry": 0.61, "isotope": "17O", "quadrupole_coupling_size_MHz": 2.84, "highest_NQR_line_MHz": 0.801}, "O4": {"Vzz_1e21_V_per_m2": -4.23, "asymmetry": 0.81, "isotope": "17O", "quadrupole_coupling_size_MHz": 2.62, "highest_NQR_line_MHz": 0.715}}}, "structure": {"cell": {"a": 12.976, "b": 7.369, "c": 7.426, "beta": 91.89}, "sites": [["K", "8f", 0.146, 0.1447, 0.3624], ["Cr", "8f", 0.1033, 0.3264, 0.8684], ["O", "4e", 0, 0.5664, 0.25], ["O", "8f", 0.059, 0.1952, 0.022], ["O", "8f", 0.165, 0.2034, 0.7285], ["O", "8f", 0.1774, 0.5203, 0.4541]], "relaxed_in": "r²SCAN", "starting_structure": "a measured one from the Crystallography Open Database"}, "ground_state": {"method": "r²SCAN", "program": "dft", "energy_above_hull_meV_per_atom": 0, "magnetic_order": "none"}, "notes_on_the_results": {"notes": ["Where the asymmetry is near 1, Vzz's sign and axis say little."]}, "run_times": {"this_property": ["r²SCAN single point with electric field gradients (22 atoms, 120 k-points): 9 s on 16 vCPUs (AMD EPYC)."]}}